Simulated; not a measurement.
{"formula": "CoRh2Ir", "space_group": "I4/mmm", "property": "Bader charges", "method": {"name": "r²SCAN, with Bader's analysis of the density", "program": "our DFT code", "known_error": "In our tests on over 100 crystals, our DFT code's and VASP's mean charges of an element differed by 0.01 e in the median, and by about 0.3 e at most, in perchlorates, where our DFT code's match a calculation with all the electrons."}, "notes": ["A Bader charge is not an oxidation state: in a salt it's usually smaller, and in an alloy it also counts how the atoms share the space.", "Our own script averages the atoms' charges, and gives any maximum of the density on a bond between two like atoms of a non-metal or metalloid to those atoms.", "Electrons between the atoms, as in an electride, count as an atom's unless the density has a maximum there.", "The values leave out spin–orbit coupling.", "The remaining notes are on the crystal's structure and ground state.", "r²SCAN puts the magnetic metals Cr, Fe and Co too low in energy beside many of their compounds, so one that has been made can seem unstable, most of all where that element is among its competing phases.", "r²SCAN can give a metal moments that are too large, or that the real one lacks, and can choose the wrong order."], "caution": "The crystal's structure or ground state is in some doubt; see the notes after the results.", "values": {"mean_charges_e": {"Co": 0.51, "Rh": -0.09, "Ir": -0.32}, "mean_basin_volumes_Å3": {"Co": 9.8, "Rh": 13.7, "Ir": 15.8}}, "structure": {"cell": {"a": 3.756, "c": 7.524}, "sites": [["Co", "2a", 0, 0, 0], ["Rh", "4d", 0, 0.5, 0.25], ["Ir", "2b", 0, 0, 0.5]], "relaxed_in": "r²SCAN", "starting_structure": "a calculated one from the Alexandria database"}, "ground_state": {"method": "r²SCAN", "program": "our DFT code", "energy_above_hull_meV_per_atom": 41, "magnetic_order": "antiferromagnetic"}, "notes_on_the_results": {"notes": ["The remaining notes are on the crystal's structure and ground state.", "In its magnetic order, a distortion strains the crystal by up to 0.3% and shifts atoms by up to 0.01 Å, which is averaged out in the structure that is given."]}, "run_times": {"this_property": ["Our DFT code, r²SCAN single point with Bader charges (8 atoms, 882 k-points, spin-polarised): 56 s on 16 vCPUs (AMD EPYC)."]}}